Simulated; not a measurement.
{"step": "(CH3)3CNH* → CH3C(CH3)NH* + CH3*", "face": "TiN(100)", "about": "Part of a network of reactions for the thermal atomic layer deposition of TiN on itself. The slab was cut from the crystal at rev-vdW-DF2's lattice (a = 4.230 Å), and is 6.4 Å thick, with its lowest 50% of atoms held and N and Ti outermost. In rev-vdW-DF2 it had the lowest surface energy of 6 endings with the film's own formula, of 6 low-index faces that aren't polar, each in its smallest cell. In rev-vdW-DF2's tests of this slab with Cl, CO and an adatom, a finer k-mesh than the energies' moved an energy of adsorption by up to 0.03 eV (1.4%), a wider cell (where the site was the same) by 0.010 eV (0.5%), and more held layers by 0.12 eV (6.2%), where the percentages are of those energies' mean size. Its low work function can bring the program's warning of density in the vacuum, but 7.5 Å more vacuum moved the energies of NH₃, NH₂ and Br by under 0.001 eV (0.1% of their binding). Vibrations are taken on a rigid slab, so by the reduced mass the stretch of a bond to one of its N, other than H's, can be a quarter or more too low.", "method": "Plane-wave PAW DFT in our DFT code. rev-vdW-DF2 made the structures and vibrations, from starts that learned potentials proposed, and r²SCAN+rVV10, optB88-vdW and RPBE are single points on those structures. optB88-vdW is close kin to rev-vdW-DF2, so their agreement shows little, and RPBE has no dispersion, so it binds large fragments too weakly. A star marks what is adsorbed. Each fragment is alone in its cell on a clean face, where a film that grows is crowded and rough. Energies are electronic, with no zero-point energy unless they say so. The slab is Ti48N48, with its lowest 48 atoms held, in a cell of 1.07 nm² by 25 Å, with a dipole correction. Its k-mesh is 2×2 shifted for structures and 3×3 for energies, which are extrapolated from a Gaussian smearing of 0.2 eV. Each energy had a search for lower electronic states. rev-vdW-DF2's also tested for a magnet, and the other methods have spin only where it found one. Wavenumbers are with the slab held still, so by the reduced mass the stretch of a bond to one of its atoms is too low, by up to about half where that atom is much the lighter. Reactants and products are each at their lowest found, and apart, from runs that aren't among those timed here. Atoms count as bonded within 1.22 times the sum of their covalent radii plus 0.1 Å, and hollows of different stacking aren't told apart.", "search": "The learned potential PET-MAD began 18 scans and 40 guesses with the bonds half made, and refined the lowest, which it also tried at 24 other places. Another learned potential climbed from 32 copies of the lowest tops. DFT tried 2 of the lowest paths, and a lower one may exist. Moves between sites and conformers are taken to be faster than the step. One calculator jumped between all these structures, which is the likely cause of any warning on its trajectory's energy.", "known_errors": ["Against 15 barriers of small molecules on Ru, Rh, Ir and NiAl, derived from measurements (three are those of functionals that match molecular beams, one of them RPBE), the mean absolute error was 0.41 eV (46% of the mean size) in rev-vdW-DF2, 0.50 (55%) in r²SCAN+rVV10, 0.35 (39%) in optB88-vdW and 0.16 (18%) in RPBE. On average rev-vdW-DF2 put the 7 from the gas 0.56 eV (77%) too low, the 5 splittings on the surface 0.29 eV (31%) too low and the 3 recombinations 0.28 eV (22%) too high. In rev-vdW-DF2, 29 differences between them of over 0.2 eV (0.87 on average) were 58% off, and 86% had the right sign. So rev-vdW-DF2 missed our pass mark (0.2 eV and 25%, with differences under 50% off and 85% right in sign). RPBE met it. Trends between faces are barely tested. No measured case had a halogen, a precursor or a large ligand, or was on Mo or a silicide.", "A random 162 steps were searched again on PET-MAD alone, about three times as hard and from another seed. In rev-vdW-DF2 its top was over 0.1 eV lower (about 14% of a typical barrier) in 24, and that much higher in 11. Only 10 of the lower ones were converged saddles that lead to the products, and those were at most 0.5 eV lower.", "As a test of the program alone, VASP made r²SCAN+rVV10 single points on the same structures for 1099 steps of smaller fragments without spin. Its barriers differed from our DFT code's by a mean 0.004 eV (0.6% of their mean size), and by at most 0.03."], "outcome": "The top is a saddle that was converged on DFT's forces, with a negative curvature along its mode. DFT relaxations from its two sides gave the structures before and after it. Those could stop at 0.05 eV/Å, so either may be a shelf and no true minimum.", "top_above_the_reactants_eV": {"rev-vdW-DF2": 1.54, "r²SCAN+rVV10": 1.6, "optB88-vdW": 1.53, "RPBE": 1.64, "range": "0.11 eV, 7% of their mean size (0.07 eV without RPBE)"}, "reaction_energy_eV": {"rev-vdW-DF2": 0.7, "r²SCAN+rVV10": 0.71, "optB88-vdW": 0.67, "RPBE": 0.56, "range": "0.15 eV, 23% of their mean size (0.04 eV without RPBE)", "signs": "agree"}, "rates": {"about": "By transition-state theory, at kT/h over the highest in free energy of the top and the two sides, with no tunnelling, diffusion or count of equivalent paths. Where two fragments meet, a constant is per site, and is to be multiplied by both coverages. The adsorbate's atoms vibrate harmonically on a rigid slab, with imaginary modes and those under 50 cm⁻¹ raised to that, which understates the entropy of what is loosely bound.", "°C": [200, 300, 400], "forward": {"rev-vdW-DF2_zero_point_change_to_the_top_eV": -0.09, "rev-vdW-DF2_prefactor_over_the_top_at_300_°C_per_s": "5.4e+12", "log10_rate_constant_per_s": {"rev-vdW-DF2": [-2.8, 0.0, 2.0], "r²SCAN+rVV10": [-3.5, -0.5, 1.5], "optB88-vdW": [-2.7, 0.1, 2.0], "RPBE": [-3.9, -0.9, 1.2], "range": [1.2, 1.0, 0.8], "range_without_RPBE": [0.8, 0.6, 0.5]}}, "backward": {"rev-vdW-DF2_zero_point_change_to_the_top_eV": 0.02, "rev-vdW-DF2_prefactor_over_the_top_at_300_°C_per_s": "1.1e+11", "log10_rate_constant_per_s": {"rev-vdW-DF2": [2.0, 3.5, 4.6], "r²SCAN+rVV10": [1.4, 3.1, 4.2], "optB88-vdW": [1.7, 3.3, 4.4], "RPBE": [-0.7, 1.3, 2.7], "range": [2.7, 2.2, 1.9], "range_without_RPBE": [0.6, 0.4, 0.4]}}}, "in_rev-vdW-DF2": {"apart": {"(CH3)3CNH*": "N to 1 Ti", "CH3*": "C to 1 Ti", "CH3C(CH3)NH*": "N to 1 Ti"}, "along_the_path": {"before": {"eV_against_the_top_on_the_structures_mesh": -1.52, "parting_C5–C10_Å": 1.54, "bonded": "N to 1 Ti"}, "top": {"eV_against_the_top_on_the_structures_mesh": 0.0, "parting_C5–C10_Å": 2.29, "bonded": "C to 1 Ti; N to 1 Ti"}, "after": {"eV_against_the_top_on_the_structures_mesh": -0.94, "parting_C5–C10_Å": 3.47, "bonded": "C to 1 Ti; N to 1 Ti"}}, "at_the_top": {"bonds_to_the_slab_Å": {"C10–Ti(s)": [2.44], "N14–Ti(s)": [2.14]}, "own_bonds_Å": {"C1–C5": 1.51, "C5–C6": 1.51, "C5–N14": 1.34}, "bader_charge_e": -0.57, "bader_charges_e": {"C1": 0.04, "C5": 0.55, "C6": 0.03, "C10": -0.36, "N14": -1.17}, "work_function_eV": {"clean": 3.17, "with_it": 3.09}, "d_band_centre_of_the_bonded_atoms_when_clean_eV": 0.79, "largest_move_of_a_slab_atom_Å": 0.19, "wavenumbers_cm-1": "524i 65 79 108 151 176 200 221 230 253 288 319 404 433 513 537 659 685 801 853 908 967 1031 1053 1133 1299 1323 1347 1352 1367 1384 1419 1423 1440 1456 2902 2909 2978 2990 3009 3023 3034 3159 3223 3341", "structure_Å": "C1 0.00 0.00 4.50; H2 -0.88 0.14 5.14; H3 0.71 -0.66 5.03; H4 0.48 0.97 4.34; C5 -0.37 -0.64 3.18; C6 -1.22 -1.89 3.31; H7 -1.58 -2.23 2.33; H8 -2.08 -1.72 3.96; H9 -0.60 -2.69 3.74; C10 -1.95 0.83 2.43; H11 -1.99 -0.12 1.89; H12 -1.11 1.50 2.38; H13 -2.81 1.10 3.04; N14 0.50 -0.58 2.17; H15 1.22 0.13 2.36; Ti(s) -2.07 0.97 -0.01; Ti(s) 0.42 -0.74 0.04"}}, "run_times": ["a search for a fragment's poses with the learned potential PET-MAD (111 atoms): 887 s on 16 vCPUs (Intel Xeon).", "a search for a step's saddles with the learned potential PET-MAD (111 atoms): 1,790 s on 16 vCPUs (Intel Xeon).", "rev-vdW-DF2 search for a saddle and its ends in our DFT code, with the learned potential PET-MAD choosing the steps (111 atoms): 1,167 s on 16 vCPUs (Intel Xeon).", "rev-vdW-DF2 relaxation of a slab in our DFT code (96 atoms): 72 s on 16 vCPUs (Intel Xeon).", "rev-vdW-DF2 single point on a slab in our DFT code, with a search for lower electronic states, 3 runs (96 to 111 atoms): 53 to 381 s each on 16 vCPUs (AMD EPYC, Intel Xeon).", "r²SCAN+rVV10 single point on a slab in our DFT code, with a search for lower electronic states, 2 runs (96 to 111 atoms): 141 to 231 s each on 16 vCPUs (AMD EPYC).", "optB88-vdW single point on a slab in our DFT code, with a search for lower electronic states, 2 runs (96 to 111 atoms): 53 to 73 s each on 16 vCPUs (AMD EPYC).", "RPBE single point on a slab in our DFT code, with a search for lower electronic states, 2 runs (96 to 111 atoms): 91 to 125 s each on 16 vCPUs (Intel Xeon).", "searches for saddles and their ends with a learned potential, and not DFT (111 atoms): 25 s on one shared H100.", "rev-vdW-DF2 force constants of an adsorbate by finite differences in our DFT code, 3 runs (111 atoms): 631 to 936 s each on 16 vCPUs (AMD EPYC, Intel Xeon)."]}